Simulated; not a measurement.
{"formula": "Zr3Ti3N", "space_group": "Fd-3m", "property": "magnetic ground state among collinear orders", "method": {"name": "r²SCAN", "program": "dft", "known_error": "On metals with no moment on V to Ni or in an f shell in our tests, it told rightly whether a magnet has a net moment or is an antiferromagnet in 4 of 7, gave moments to 7 of 18 that have no magnetic order, and made weak magnets' moments several times too large. Its competing phases and elements may have used any of our builds. Put on one zero, their energies agreed within 0.13 meV per atom in nine of ten, but about one magnetic run in fifty ended in another state."}, "notes": ["The moments are spins alone, and a site's is that within a sphere whose radius is about 0.4 of its atom's shortest bond.", "A label such as Ti1 counts that element's sites, in the structure's order.", "The polarisation is averaged over about 0.1 eV.", "r²SCAN can give a metal moments that are too large, or that the real one lacks, and can choose the wrong order."], "caution": "Some of these results are doubtful; see the notes after them.", "structure": {"origin_choice": 2, "cell": {"a": 12.529}, "sites": [["Zr", "48f", 0.4444, 0.125, 0.125], ["Ti", "16c", 0, 0, 0], ["Ti", "32e", 0.207, 0.207, 0.207], ["N", "16d", 0.5, 0.5, 0.5]], "relaxed_in": "r²SCAN", "starting_structure": "a calculated one from the Alexandria database"}, "values": {"magnetic_order": "ferromagnetic", "kind_of_order_is_decided_in_this_method": true, "net_moment_μB_per_formula_unit": 2.83, "magnetisation_T": 0.27, "site_moments_μB": {"Ti1": 0.89, "Ti2": 0.58}, "spin_polarisation_at_fermi_level_percent": 3, "list_of_orders": [{"order": "parallel spins", "energy_meV_per_magnetic_atom": 0}, {"order": "spins opposed in 1/3 of the Ti1–Ti2 pairs at 2.70 Å, 2/3 of the Ti1–Ti1 pairs at 4.43 Å and 2/3 of the Ti2–Ti2 pairs at 4.56 Å (0.2 to 0.9 μB on Ti)", "energy_meV_per_magnetic_atom": 41}, {"order": "spins opposed in 1/3 of the Ti1–Ti2 pairs at 2.70 Å, 2/3 of the Ti1–Ti1 pairs at 4.43 Å and 1/3 of the Ti2–Ti2 pairs at 4.56 Å (0.2 to 0.9 μB on Ti)", "energy_meV_per_magnetic_atom": 43}]}, "ground_state": {"method": "r²SCAN", "program": "dft", "energy_above_hull_meV_per_atom": 106}, "notes_on_the_results": {"notes": ["By their coarse meshes of k-points, the list's energies can be several meV off.", "This is the lowest state found from ten collinear starts. The list's distances and energies, per Ti, are from rougher runs with fewer k-points, on the structure relaxed from parallel spins. With the two compared states relaxed and with the full k-points, the best other state (spins opposed in 2/3 of the Ti1–Ti1 pairs at 4.43 Å) lies 36 meV per Ti higher. The list leaves out the state without moments, which lies at +103."]}}